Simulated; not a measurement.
{"formula": "Bi4Ti3O12", "space_group": "Aea2", "property": "effective masses", "method": {"name": "r²SCAN without spin–orbit coupling or phonons, as the bare bands' conductivity masses, averaged over each edge's carriers at 300 K", "program": "The DFT code and BoltzTraP2 26.3.1"}, "notes": ["A carrier's mass is the harmonic mean over directions.", "The distance to the next band is the least at one k-point, among the states within 0.1 eV of the edge.", "Spin–orbit coupling on its heavy atoms can change the masses markedly.", "Values are capped at 50 mₑ. A heavier mass is only rough, and the interpolation's noise can make it far too light.", "Coordinates of k are in the reciprocal axes of the conventional cell.", "The remaining notes are on the crystal's structure and ground state.", "With spin–orbit coupling a gap in r²SCAN is usually too narrow, so it needn't be nearer the real one than the gap without."], "caution": "Some of these results are doubtful; see the notes after them.", "structure": {"cell": {"a": 5.424, "b": 33.015, "c": 5.476}, "sites": [["Bi", "8b", 0.0005, 0.0662, 0], ["Bi", "8b", 0.0231, 0.2114, 0.0206], ["Ti", "4a", 0, 0, 0.4551], ["Ti", "8b", 0.0019, 0.3723, 0.9496], ["O", "8b", 0.0579, 0.1801, 0.4411], ["O", "8b", 0.0703, 0.4416, 0.9041], ["O", "8b", 0.2059, 0.3766, 0.6389], ["O", "8b", 0.2272, 0.11, 0.701], ["O", "8b", 0.2393, 0.2501, 0.7439], ["O", "8b", 0.2453, 0.0092, 0.1688]], "relaxed_in": "r²SCAN", "starting_structure": "a calculated one from the Materials Project"}, "values": {"electron_mass_mₑ": 1.7, "electron_masses_by_direction_mₑ": {"along c": 1.0, "along a": 1.3, "along b": "over 50"}, "electron_density_of_states_mass_mₑ": 2.7, "effective_density_of_conduction_states_at_300_K_per_cm3": 1.1e+20, "conduction_bottom_at": "Γ", "distance_to_the_next_conduction_band_eV": 0.0, "hole_mass_mₑ": 5.2, "hole_masses_by_direction_mₑ": {"along a": 3.0, "along c": 4.2, "along b": "over 50"}, "hole_density_of_states_mass_mₑ": 11, "effective_density_of_valence_states_at_300_K_per_cm3": 9.5e+20, "valence_top_at": "near k = (0.29, 0.48, 0.01)", "distance_to_the_next_valence_band_eV": 0.0}, "ground_state": {"method": "r²SCAN", "program": "dft", "energy_above_hull_meV_per_atom": 0, "magnetic_order": "none"}, "notes_on_the_results": {"notes": ["Electrons, whose edge lies at Γ: 1.04 mₑ along c, 1.31 along a and 160 along b, with a harmonic mean of 1.74. Their density-of-states mass, with all bands and valleys, is 2.67 mₑ. At the edge's own wavevector, the next band lies 0.01 eV higher. Among the states within 0.1 eV of the edge, that vertical distance falls to zero.", "Holes, whose edge lies at a point near k = (0.29, 0.48, 0.01): 2.96 mₑ along a, 4.19 along c and 330 along b, with a harmonic mean of 5.17. Their density-of-states mass, with all bands and valleys, is 11.3 mₑ. At the edge's own wavevector, the next band lies 0.24 eV lower. Among the states within 0.1 eV of the edge, that vertical distance falls to zero.", "HSE06 puts the valence top at zone-boundary point k = (0.5, 0.5, 0.5), so the holes' masses may differ from these.", "With spin–orbit coupling the conduction bottom is at a point near k = (0, 0.5, 0), so the electrons' masses may differ from these.", "The remaining notes are on the crystal's structure and ground state.", "The ground state's band edges weren't searched for again with spin–orbit coupling, so its gap with that may be too wide.", "Without spin–orbit coupling, a wide gap in r²SCAN of an oxide of Bi is typically within about 10% of the measured edge of absorption."], "on_the_method": {"known_error": "We have no test on bands as narrow as its holes', whose masses depend strongly on the functional, and whose real carriers often hop as small polarons."}}, "run_times": {"this_property": ["r²SCAN single point with band energies, 6 runs (38 atoms, 36 k-points): from 61 s (bands at 30 k-points) to 5.7 min (bands at 254 k-points) on 16 vCPUs, summing to 23 min.", "r²SCAN single point with band energies (38 atoms, 36 k-points, bands at 1 k-point): 70 s on 4 vCPUs (Intel Xeon).", "BoltzTraP2, band interpolation and Boltzmann transport (38 atoms, 9 bands, 519 irreducible k-points): 10 s on 4 vCPUs (Intel Xeon).", "Together these used 6.2 vCPU-hours."]}}